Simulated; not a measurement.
{"property": "capture of carriers at a defect's level", "host": "wurtzite AlN", "formula": "AlN", "space_group": "P6_3mc", "defect": "Be on a site of Al next to Ge on a site of Al", "symbol": "Be_Al–Ge_Al", "level": "(+1/0)", "series": ["Capture at the levels of Be_Al–Ge_Al in wurtzite AlN", "Capture at the (+1/0) level of Be_Al in wurtzite AlN, alone and with a neighbouring defect", "Capture at the (+1/0) level of Ge_Al in wurtzite AlN, alone and with a neighbouring defect"], "method": "Every value is calculated by DFT, and not measured, in our plane-wave PAW DFT code. Each is under its method's name: the screened hybrid HSE06; DD-r²SCAN, which is r²SCAN with a share of 1/ε∞ = 0.236 of unscreened exact exchange; the middle-range hybrid HISS; or plain r²SCAN, whose gap is too narrow. The cell has 160 sites, on r²SCAN's lattice, with one mean-value k-point and smooth cutoffs centred on 480 eV (HSE06 and HISS) and 510 eV (DD-r²SCAN and r²SCAN). Each charge's start came from a search of many sites, shapes and spins in r²SCAN and HSE06, on an earlier build. HSE06 relaxed those starts. To find two states that a downhill path joins, one charge's structure is then given the other charge and relaxed. Each method relaxed both states at those spins, and followed each along the line through the minima, with closed shells kept unpolarised. Lower electronic states were searched for at both minima's structures, and not at the other points. The points take a looser SCF tolerance than the default, which moved a test's energy by under 0.2 meV. Where the carrier leaves its orbital on the defect, the difference of the two curves is extended as a straight line. Levels have Kumagai and Oba's correction (Phys. Rev. B 89, 195205), and count from that method's own band edges. The ions beyond the cell are added, as a second vibration that a point charge displaces, to the relaxation energies, Huang–Rhys factors, light, barriers and cross-sections. Cross-sections follow Alkauskas, Yan and Van de Walle (Phys. Rev. B 90, 075202), on each method's anharmonic curves. All take HSE06's electron–phonon coupling with the bands within 26 meV of the edge, uncorrected for the cell's charge, and a point charge's Sommerfeld factor at HSE06's harmonic mean mass. That analysis is by our own code. There is no spin–orbit coupling, dispersion term, vibrational entropy or narrowing of the gap by vibrations.", "lab_check": {"result": "This kind missed most of the marks that were set before it was compared with measurements. Only its levels passed. The figures are HSE06's, mostly for Si, Ge and GaN, and no gate oxide or silicon nitride was checked.", "levels": "Passed in HSE06 and DD-r²SCAN, and missed in the other two. 55 of 57 were found, and missed by 0.13 eV on average (10% of the gap), and by up to 0.67. DD-r²SCAN's missed by 0.13, HISS's by 0.18 and r²SCAN's by 0.28. Differences within a host missed by 0.14 eV, which is 90% of their mean size, though those over 0.2 eV had the right sign in 93% of pairs. The only three in oxides (Ga₂O₃ and ZnO) were all about 0.4 eV too shallow (34 to 71% of their depth). HSE06's gaps of GaN and AlN are 8% too narrow, and the other hybrids' 5 to 16% too wide. Oxides' gaps may be further off.", "relaxation_energies": "Missed. 20 were too large by 0.17 eV on average (53% of the measured mean), as an offset and not a factor, and the other hybrids' were larger still. In GaN about 0.07 eV of that comes from how the measured ones are defined. Changes within a host were good to 28%, and those over 0.1 eV had the right sign in 96% of pairs. Ten phonon energies were 37% too low, largely as they leave out the ions beyond the cell.", "light": "Missed. All 16 energies were too low, by 0.45 eV on average (17%; DD-r²SCAN's missed by 12% and HISS's by 11%) and by up to 1.3 in ZnO, though changes over 0.2 eV within a host all had the right sign. Ten widths in GaN were within 11% on average, but their order was unreliable.", "cross_sections": "Missed badly. 30 of 44 got a value. The 16 that release under three times their relaxation energy were off by a median factor of 10, and by up to 10⁵. The other 14 were off by a median factor of about 6,000, and by up to 10¹⁰ or more, nearly all too low, as were all 7 at attractive centres.", "barriers": "Missed. The cross-sections' own had a value for only 11, which missed by 0.02 eV on average, or as much as their size. Of the 16 classical barriers on the curves, 8 were under 0.1 eV, and the rest were 0.12 to 2.3 eV. So a high barrier or a small cross-section here doesn't show that the real capture is slow."}, "known_error": "A random sample, of 69 levels of 25 defects, was repeated in HSE06 in a cell about twice as large, at one k-point. In gaps over 2 eV the levels moved by 0.3% of the gap on average, the relaxation energies by 1.5% of their mean and the barriers by 5% of theirs. In narrower gaps those were 1.3%, 7% and 27%, the last mostly in a few cases. Cross-sections typically moved under twofold, but at worst by over 10⁵ (in Ge). By the later, fuller set of those repeats, about one in nine distances between the minima, and one in seven Huang–Rhys factors, moved by 10% or more. Searching 26 crossings in all coordinates changed their barriers by about 20% of their mean, and lowered 5 by over 0.1 eV. In a small cell, VASP's HSE06 repeated 172 sums of the two relaxation energies to 0.3% of their mean in the wider gaps, and to 0.5% in the narrower. In one more it ended in another electronic state, and was 55% higher. A barrier that rests on an extended curve is rough. Searching 61 defects again, with three times the random moves, found a lower state at 7 of their 183 stable charges (4%).", "definitions": "Q is the mass-weighted distance along the straight line from the higher charge's minimum (x = 0) to the lower's (x = 1). A charge's relaxation energy is its energy at the other's structure above its own minimum. Its phonon energy is from the cell's curvature along Q about that minimum, and its Huang–Rhys factor counts the phonons in its relaxation. A barrier on the curves is the least classical energy at which the two states meet, with the carrier at its band's edge. Tunnelling or a crossing off the line can make a real activation energy far lower, and a repulsive centre's field adds to it. Marcus's is (released − λ)²/4λ, for the mean relaxation energy λ, where the two are within twofold. A capture is inverted if it releases more than the final charge's relaxation energy. Light's energies are vertical ones, between the level and that band's edge. They're given where they lie in the gap and both charges keep the carrier on the defect, and don't show that it glows. A width is at half height, for a Gaussian. It takes one vibration along the line for all those in the cell, and so is narrower than they would give wherever soft and stiff ones both take part. A cross-section is for direct capture by many phonons alone, into one final structure, and is the coefficient over √(3kT/m), with the density-of-states mass. It leaves out capture through excited or hydrogen-like states, other vibrations, Auger capture and light, so a real one can be far larger. The carrier is taken to be in its band, though many oxides trap holes by themselves. A host's atom between the sites, with an empty site beside it, has sometimes just swung aside by about 1 Å, with its bonds whole. A small v is a vacancy.", "notes_with_values_in_HSE06_unless_they_name_another_method": ["Some of these results are doubtful; see the notes after them."], "band_gap_eV": {"HSE06": 5.59, "DD-r²SCAN": 6.65, "HISS": 6.62, "r²SCAN": 4.91}, "level_above_valence_band_eV": {"HSE06": 0.47, "DD-r²SCAN": 1.03, "HISS": 0.97, "r²SCAN": -0.02}, "distance_between_the_minima_u½Å": {"HSE06": 2.11, "DD-r²SCAN": 2.18, "HISS": 2.23, "r²SCAN": 1.95}, "longest_move_of_an_atom_Å": {"HSE06": 0.47, "DD-r²SCAN": 0.48, "HISS": 0.49, "r²SCAN": 0.43}, "part_of_each_relaxation_energy_from_ions_beyond_the_cell_eV": 0.2, "states": [{"charge": 1, "net_spin_μB": 1, "structure_in_HSE06": "One Be lies 0.42 Å from a 4-fold site of Al, with 3 N at 1.70 to 1.77 Å. One Ge lies on a 4-fold site of Al, with 4 N at 1.86 to 1.88 Å. Those two atoms are 3.11 Å apart.", "relaxation_is_a_rough_one_from_an_extended_curve_in": "HSE06, DD-r²SCAN, HISS and r²SCAN", "relaxation_energy_eV": {"HSE06": 0.99, "DD-r²SCAN": 1.24, "HISS": 1.45, "r²SCAN": 0.76}, "phonon_energy_meV": {"HSE06": 45, "DD-r²SCAN": 48, "HISS": 49, "r²SCAN": 42}, "Huang_Rhys_factor": {"HSE06": 19.0, "DD-r²SCAN": 24.0, "HISS": 27.0, "r²SCAN": 15.0}}, {"charge": 0, "net_spin_μB": 0, "structure_in_HSE06": "One Be lies on a 4-fold site of Al, with 4 N at 1.81 to 1.93 Å. One Ge lies on a 4-fold site of Al, with 4 N at 1.84 to 1.89 Å. Those two atoms are 3.11 Å apart.", "relaxation_energy_eV": {"HSE06": 1.36, "DD-r²SCAN": 1.43, "HISS": 1.47, "r²SCAN": 1.24}, "phonon_energy_meV": {"HSE06": 67, "DD-r²SCAN": 67, "HISS": 66, "r²SCAN": 67}, "Huang_Rhys_factor": {"HSE06": 19.0, "DD-r²SCAN": 20.0, "HISS": 21.0, "r²SCAN": 17.0}}], "electron_capture": {"reaction": "Be_Al–Ge_Al(+1) + e⁻ → Be_Al–Ge_Al(0)", "centre": "attractive", "energy_released_eV": {"HSE06": 5.13, "DD-r²SCAN": 5.62, "HISS": 5.65, "r²SCAN": 4.92}, "barrier_on_the_curves_eV": {"HSE06": "over 2.5", "DD-r²SCAN": "over 2.5", "HISS": "over 2.5", "r²SCAN": "over 2.5"}, "Marcus's_barrier_eV": {"HSE06": "over 2.5", "DD-r²SCAN": "over 2.5", "HISS": "over 2.5", "r²SCAN": "over 2.5"}, "emitted_light_eV": {"HSE06": 3.76, "DD-r²SCAN": 4.19, "HISS": 4.17, "r²SCAN": 3.68}, "its_width_at_0_K_eV": {"HSE06": 0.57, "DD-r²SCAN": 0.58, "HISS": 0.58, "r²SCAN": 0.58}, "doubts_on_the_cross_section": "In HSE06 the capture releases over three times its relaxation energy, where one vibration gives far too little, and other routes usually take over. The coupling along the line is very weak, as it is where symmetry forbids it, so other vibrations, or a band just past the edge, may carry the capture. An attractive centre often captures much faster through its hydrogen-like states.", "direct_multiphonon_cross_section_at_300_K_cm²": {"HSE06": "under 1e-24", "DD-r²SCAN": "under 1e-24", "HISS": "under 1e-24", "r²SCAN": "under 1e-24"}, "in_HSE06": {"coupling_eV_per_u½Å": 0.0035, "coupling_taken_at": "Be_Al–Ge_Al(+1)", "Sommerfeld_factor_at_300_K": 11.0}}, "hole_capture": {"reaction": "Be_Al–Ge_Al(0) + h⁺ → Be_Al–Ge_Al(+1)", "centre": "neutral", "energy_released_eV": {"HSE06": 0.47, "DD-r²SCAN": 1.03, "HISS": 0.97, "r²SCAN": -0.02}, "barrier_rests_on_an_extended_curve_in": "HSE06, DD-r²SCAN, HISS and r²SCAN", "barrier_on_the_curves_eV": {"DD-r²SCAN": 0.02, "HISS": 0.06}, "Marcus's_barrier_eV": {"HSE06": 0.11, "DD-r²SCAN": 0.02, "HISS": 0.04, "r²SCAN": 0.26}, "absorbed_light_that_frees_the_carrier_eV": {"HSE06": 1.83, "DD-r²SCAN": 2.46, "HISS": 2.44, "r²SCAN": 1.22}, "doubts_on_the_cross_section": "A value over 2.7e-14 cm² passes what s-wave scattering allows at 300 K, so it only shows that the capture is very fast.", "direct_multiphonon_cross_section_at_300_K_cm²": {"HSE06": 4.3e-15, "DD-r²SCAN": 1e-13, "HISS": 2.6e-14, "r²SCAN": 8.4e-18}, "its_range_among_the_hybrids_in_decades": 1.4, "in_HSE06": {"coupling_eV_per_u½Å": 0.11, "coupling_taken_at": "Be_Al–Ge_Al(+1)", "Sommerfeld_factor_at_300_K": 1.0, "coefficient_at_300_K_cm³_per_s": 4e-08, "cross_section_cm²": {"150 K": 3.1e-15, "450 K": 6.7e-15}, "its_activation_energy_near_300_K_eV": 0.03}}, "agreement_between_methods": {"the_level_lies": {"in the gap's lower half": "HSE06, DD-r²SCAN and HISS", "outside the gap": "r²SCAN"}, "the_lower_barrier_on_the_curves_is": {"the hole's": "HSE06, DD-r²SCAN, HISS and r²SCAN"}, "the_electron's_capture_is": {"inverted": "HSE06, DD-r²SCAN, HISS and r²SCAN"}, "the_hole's_capture_is": {"not inverted": "HSE06, DD-r²SCAN, HISS and r²SCAN"}, "range_of_λ_among_the_hybrids_as_percent_of_its_mean": 21}, "atoms_in_HSE06": {"orbital_that_takes_the_carrier": "By Löwdin's projections at x = 0.5 and one k-point, which can make like atoms differ, it has 58% on N7 (mostly p) and 5% on N2 (mostly p), and 5% on the half of the atoms that is furthest from the defect.", "bonds_and_near_distances_that_change_most_Å_from_+1_to_0": ["N7–Be1 2.564 → 1.805", "N3–Be1 1.768 → 1.926", "N1–Be1 1.697 → 1.807", "N2–Be1 1.702 → 1.808", "Al2–N3 1.944 → 1.911", "Al1–N2 1.912 → 1.884"], "columns": "atom | place at x = 0, in Å from the defect's middle | move to x = 1, in Å | moments at x = 0 and 1, in μB | Bader charges likewise", "nearest_atoms": ["Be1 | 1.54 0.01 -0.20 | 0.03 0.01 0.47 | 0.02 0.00 | 1.72 1.72", "Ge1 | -1.54 -0.01 0.20 | 0.00 -0.01 0.01 | 0.00 0.00 | 2.12 2.11", "N1 | 1.52 1.70 -0.37 | 0.01 0.02 0.02 | 0.02 0.00 | -2.48 -2.47", "N2 | 2.99 -0.87 -0.37 | 0.03 -0.01 0.02 | 0.03 0.00 | -2.47 -2.47", "N3 | 0.01 -0.86 -0.37 | -0.03 -0.02 0.01 | 0.02 0.00 | -2.18 -2.16", "N4 | -1.58 1.76 -0.38 | 0.00 0.00 0.00 | 0.00 0.00 | -2.21 -2.22", "N5 | -3.10 -0.89 -0.38 | -0.01 0.00 0.00 | 0.00 0.00 | -2.21 -2.22", "N6 | -1.58 -0.01 2.09 | 0.00 0.00 0.01 | 0.00 0.00 | -2.22 -2.23", "N7 | 1.52 -0.01 2.36 | 0.00 0.00 -0.29 | 0.66 0.00 | -1.81 -2.48", "Al1 | 3.07 -0.91 -2.27 | -0.02 0.01 0.05 | 0.00 0.00 | 2.48 2.48", "Al2 | -0.03 -0.91 -2.31 | 0.02 0.01 0.05 | 0.00 0.00 | 2.48 2.48", "Al3 | -0.06 -0.95 2.73 | 0.08 0.04 -0.05 | 0.03 0.00 | 2.48 2.48", "N8 | 3.08 -0.91 4.61 | -0.01 0.00 -0.02 | 0.04 0.00 | -2.45 -2.48"]}, "curves_in_HSE06": {"columns": "x | Q in u½Å | the cell's energy in eV above its own minimum, of Be_Al–Ge_Al(+1) | of Be_Al–Ge_Al(0). Brackets mark a point that the curve leaves out, as one charge's electrons are changing their state there or before it, and a dash one that wasn't obtained.", "points": ["-1.47 | -3.11 | 2.607 | 5.547", "-1.08 | -2.29 | 1.401 | 4.041", "-0.72 | -1.51 | 0.606 | 2.863", "-0.37 | -0.78 | 0.159 | 1.951", "0.00 | 0.00 | 0.000 | 1.163", "0.25 | 0.53 | 0.066 | 0.731", "0.50 | 1.06 | 0.243 | 0.376", "0.75 | 1.58 | 0.476 | 0.113", "1.00 | 2.11 | (0.659) | 0.000", "1.29 | 2.73 | (0.998) | 0.275", "1.41 | 2.99 | – | 0.644", "1.56 | 3.30 | – | 1.473", "1.69 | 3.57 | – | 2.689"]}, "host_crystal": {"primitive_cell_Å": ["3.1071 0.0000 0.0000", "-1.5536 2.6908 0.0000", "0.0000 0.0000 4.9789"], "supercell_matrix": [[-4, 0, 0], [1, -2, 2], [2, 5, 0]], "nearest_image_Å": 12.4, "means_over_directions_in_r²SCAN": {"optical_permittivity": 4.24, "static_permittivity": 8.23, "mean_longitudinal_optical_phonon_meV": 113}, "masses_of_one_band_and_valley_in_HSE06": {"electron": {"density_of_states": 0.3, "harmonic_mean": 0.3}, "hole": {"density_of_states": 1.6, "harmonic_mean": 0.64}}}, "notes_on_the_results": {"notes_with_values_in_HSE06_unless_they_name_another_method": ["In r²SCAN the level lies outside the gap, so one of the two charges would give up its carrier to a band."]}, "run_times": ["HSE06 relaxation and search for lower electronic states in our DFT code, 3 runs (160 atoms): 19 s each on one H100.", "HSE06 in our DFT code: both charges' relaxations, the points of both curves, and the searches for lower electronic states (160 atoms): 114 s on one H100.", "HSE06 relaxation of the perfect supercell, and band edges in the primitive cell, in our DFT code (160 atoms): 16 s on one H200.", "HSE06 electron–phonon couplings with the band edges in our DFT code (160 atoms): 84 s on one H100.", "DD-r²SCAN in our DFT code: both charges' relaxations, the points of both curves, and the searches for lower electronic states (160 atoms): 149 s on one H100.", "DD-r²SCAN relaxation of the perfect supercell, and band edges in the primitive cell, in our DFT code (160 atoms): 17 s on one H200.", "HISS in our DFT code: both charges' relaxations, the points of both curves, and the searches for lower electronic states (160 atoms): 205 s on one H100.", "HISS relaxation of the perfect supercell, and band edges in the primitive cell, in our DFT code (160 atoms): 34 s on one H200.", "r²SCAN in our DFT code: both charges' relaxations, the points of both curves, and the searches for lower electronic states (160 atoms): 444 s on 32 vCPUs (AMD EPYC 9755).", "r²SCAN relaxation of the perfect supercell, and band edges in the primitive cell, in our DFT code (160 atoms): 12 s on one H200."]}